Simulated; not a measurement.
{"formula": "Sr3AgF7", "space_group": "Cmcm", "property": "lattice thermal conductivity", "of": {"temperature_K": 600}, "method": {"name": "the phonons' Boltzmann equation with three-phonon, four-phonon and isotope scattering, and wave-like tunnelling between branches, on forces from r²SCAN", "program": "The DFT code, phono3py 4.13 and FourPhonon 1.3, with our own scripts for the force constants", "known_error": "In our tests near 300 K, some in PBEsol, crystals that were too anharmonic for this method or had imaginary modes came out at 0.3 to 4 times the measured value."}, "notes": ["The crystal is taken as perfectly ordered, and any mixing of its elements on one kind of site, as in a solid solution, would usually lower the conductivity, and greatly if their masses differ widely.", "An element's sites are numbered in the order in which the structure lists them.", "Wavevectors q are in the reciprocal axes of the conventional cell.", "The remaining notes are on the crystal's structure and ground state.", "r²SCAN puts Cu's and Ag's filled d levels too high, so such a compound's gap is typically 1 to 2 eV too narrow, and can close."], "caution": "Some of these results are doubtful; see the notes after them.", "structure": {"cell": {"a": 11.116, "b": 8.228, "c": 8.042}, "sites": [["Ag", "4a", 0, 0, 0], ["Sr", "4b", 0, 0.5, 0], ["Sr", "8g", 0.2187, 0.2055, 0.25], ["F", "4c", 0, 0.1352, 0.25], ["F", "8g", 0.1384, 0.4767, 0.25], ["F", "16h", 0.1303, 0.2472, 0.5336]], "relaxed_in": "r²SCAN", "starting_structure": "a calculated one from the Alexandria database"}, "values": {"conductivity_W_per_m_K": null}, "ground_state": {"method": "r²SCAN", "program": "dft", "energy_above_hull_meV_per_atom": 108, "magnetic_order": "none"}, "notes_on_the_results": {"notes": ["The conductivity isn't settled, since in displacements as large as thermal motion's at 600 K the cubic forces are 35.0% of the harmonic ones, and we trust force constants of the lattice at rest only up to 30%. The fitted force constants give no imaginary phonon.", "Its phonons' widths are on average 23.9% of their frequencies, counting none as over 100%, where we trust this perturbation theory only up to 8%. The solution itself came to 0.72 W/(m K), as a mean over directions. That and the figures below may be far off, and count as no values. In our tests, crystals that were too anharmonic mostly came out at 0.4 to 0.9 times their measured conductivities, but CuI at 4 times. The force constants were fitted to the forces in 64 randomly displaced supercells, with Born charges found by perturbation theory with r²SCAN.", "By direction, the solution came to 0.71 W/(m K) along a, 0.65 along b and 0.79 along c.", "The heat capacity is 2.42 MJ/(m³ K). In displacements as large as classical thermal motion's, the cubic forces are 35% of the harmonic ones. The strongest bonds set that figure, which says little of a loosely held atom. Over all the modes, most of which carry little heat, the phonons' widths are on average 23.9% of their frequencies. Four-phonon collisions make 37% of the scattering of those that carry the heat.", "Half of the heat is carried by phonons below 61 cm⁻¹, and nine tenths below 199, in a spectrum that reaches 388. Half is carried by free paths of over 0.77 nm, in modes that hold 2.1% of the heat capacity. Half is carried by phonons that are faster than 1.6 km/s, and half by those that live longer than 0.54 ps. These medians follow whichever modes still carry the heat, so more scattering can raise them.", "By frequency, in steps of 50 cm⁻¹ from zero, the shares of the heat are 44, 28, 11, 7, 4 and 2%, with 4% above 300. By branch, counted from the lowest at each wavevector, the first 6 carry 9, 22, 5, 7, 5 and 4%, and the other 60 together 49%.", "These are the 8 modes with the largest shares of the heat on this mesh of 250 wavevectors, each with its number of equivalent wavevectors, its frequency, speed and lifetime, and their joint share: branch 2 at q = (0, 0, 1/5), ×2, 21 cm⁻¹, 2.5 km/s, 10 ps, 6.1%; branch 2 at q = (0, 1/5, 0), ×2, 18 cm⁻¹, 2.1 km/s, 9.7 ps, 3.9%; branch 4 at q = (1/5, 0, 0), ×2, 28 cm⁻¹, 4.3 km/s, 3.6 ps, 3.9%; branch 2 at q = (1/5, 1/5, 0), ×4, 23 cm⁻¹, 2.1 km/s, 4.7 ps, 3.0%; branch 2 at q = (1/5, 0, 0), ×2, 15 cm⁻¹, 2.5 km/s, 6.5 ps, 2.4%; branch 1 at q = (1/5, 0, 0), ×2, 13 cm⁻¹, 2.1 km/s, 8.0 ps, 2.1%; branch 1 at q = (0, 1/5, 0), ×2, 18 cm⁻¹, 2.0 km/s, 4.6 ps, 1.7%; branch 7 at q = (1/5, 1/5, 1/5), ×8, 62 cm⁻¹, 3.3 km/s, 0.56 ps, 1.6%. The modes nearest Γ also stand for the longer waves that the mesh misses, so their shares, and those of the lowest frequencies, depend on the mesh. The four-phonon rates are sampled at random, so the lifetime and share of a mode that is scattered mostly that way can be far off.", "It would be 22% higher without four-phonon scattering, the same with one isotope of each element, and the same by relaxation times, which treat every collision as resisting the flow. Tunnelling between modes gives 72% of it, or 0.52 W/(m K), which is left out of the shares of the heat above. Our own correction for the longest sound waves, which phono3py's mesh samples poorly, gives 3% of the conductivity. In grains of 100 nm, whose walls scatter every phonon, it is 0.71 W/(m K), or 99% as much. That includes 0.52 W/(m K) of tunnelling, which was calculated again with the walls' scattering added to the modes' widths. Of the heat in those grains, tunnelling aside, half is carried below 63 cm⁻¹ and nine tenths below 205, and the lowest three branches carry 33%. With tunnelling, the conductivity within such a grain is 0.70 W/(m K) along a, 0.64 along b and 0.78 along c. Tunnelling isn't calculated again for the mean values without four-phonon scattering and with one isotope of each element, but is held at 0.52 W/(m K).", "By the fitted force constants, the lowest optical mode at Γ is 25 cm⁻¹, with 57% of its kinetic energy on Ag, 23% on F (20% on F1) and 20% on Sr (11% on Sr2); and the lowest mode of the waves that double the cell, at q = (1, 0, 1/2), is 21 cm⁻¹, with 74% of its kinetic energy on Ag, 13% on F and 13% on Sr. Under 40 cm⁻¹ the fit can be off by tens of cm⁻¹, and can hide a weak instability. A mode can be low because its atoms are heavy, so these shares needn't show which atom is held most loosely.", "At 600 K its phonons are strongly damped. Heat then also shifts their frequencies, which is left out, and can change the value by a third or more.", "A separate calculation of its harmonic spectrum, by frozen waves, found no imaginary mode at its own wavevectors."]}, "run_times": {"this_property": ["Drawing of randomly displaced supercells: 2 s on 4 vCPUs (Intel Xeon).", "r²SCAN single point, 68 runs: from 6 s (88 atoms, 2 k-points) to 59 s (110 atoms, 4 k-points) on 16 vCPUs, summing to 17 min.", "r²SCAN DFPT permittivity and Born charges with their ground state (22 atoms, 48 k-points, further k-points of its own for the field's response): 70 s on 16 vCPUs (AMD EPYC).", "phono3py and FourPhonon, phonon Boltzmann transport with three-phonon scattering and randomly sampled four-phonon processes, after a fit of force constants to given forces (22 atoms, 250 three-phonon q-points): 4.6 min on 16 vCPUs (AMD EPYC).", "Together these used 6.0 vCPU-hours."]}}